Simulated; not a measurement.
{"formula": "BaPt2S3", "space_group": "P4_12_12", "property": "band gap under pressure", "method": {"name": "r²SCAN, from cells of slightly less and more volume with the shape and atoms relaxed, at 0 K", "program": "dft", "known_error": "In our tests of r²SCAN on nine mostly stiff crystals without moments, the gap's dE/d ln V was on average 1.0 eV from the measured one and its dE/dP 7 meV per GPa, though a soft crystal's error per GPa can be many times that."}, "notes": ["The slopes leave out spin–orbit coupling, which can change them.", "The remaining notes are on the crystal's structure and ground state.", "The gap in r²SCAN is typically 20 to 30% too narrow, by our tests."], "caution": "Some of these results are doubtful; see the notes after them.", "values": {"gap_slope_with_pressure_meV_per_GPa": 45.8, "gap_slope_with_log_volume_eV": -3.21, "least_direct_gap_slope_with_log_volume_eV": null, "hydrostatic_bulk_modulus_GPa": 70.1}, "structure": {"cell": {"a": 6.815, "c": 12.387}, "sites": [["Ba", "4a", 0.1768, 0.1768, 0], ["Pt", "8b", 0.0062, 0.25, 0.3749], ["S", "4a", 0.7444, 0.7444, 0], ["S", "8b", 0.165, 0.256, 0.7461]], "relaxed_in": "r²SCAN", "starting_structure": "a measured one from the Crystallography Open Database"}, "ground_state": {"method": "r²SCAN", "program": "dft", "energy_above_hull_meV_per_atom": 0, "band_gap_eV": 1.25, "band_gap_with_spin_orbit_eV": 1.23, "magnetic_order": "none"}, "notes_on_the_results": {"notes": ["With 2% less and more volume (steps of 0.02 in ln V), and the shape and atoms relaxed, the pressure changes by +1.47 and −1.33 GPa, which is a bulk modulus of 70.1 GPa. Each 1% of volume changes a by 0.40% and c by 0.20%.", "The r²SCAN gap changes by +62 meV when squeezed and by −66 meV when stretched, so dE/d ln V is −3.21 eV and dE/dP is 45.8 meV per GPa.", "The least direct gap changes by +50 meV when squeezed and by −75 meV when stretched. Those make no single slope. The squeezed side alone gives a dE/d ln V of −2.51 eV and the stretched side −3.76, and neither counts as a result."]}, "run_times": {"this_property": ["r²SCAN relaxation in a fixed cell, 5 runs (24 atoms, 64 k-points): from 16 s (3 steps) to 38 s (4 steps) on 16 vCPUs (AMD EPYC), summing to 2.0 min.", "r²SCAN single point with band energies, 3 runs (24 atoms, 16 k-points, bands at 23 k-points): 15 to 16 s each on 16 vCPUs (AMD EPYC), summing to 47 s.", "Together these used 45 vCPU-minutes."]}}